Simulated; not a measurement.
{"material": "Pt₃Sn(111) on LiGaO₂(010) (β-NaFeO₂ structure)", "family": "metal films on oxides and halides", "design": {"metal": "Pt3Sn(111)", "substrate": "LiGaO2(010)"}, "interface": "Pt₃Sn(111) on LiGaO₂(010) (β-NaFeO₂ structure)", "metal_structure": "L1₂", "model": "A clean film on a clean face, at 0 K. It is strained to a common cell with at least six of its atoms to a layer, and never to a smaller one or a multiple of that, even where the two lattices match, so it usually meets the face at many different sites. The work of adhesion is the work to part them, or twice the metal's surface energy if that is less. The contact angle follows from it by the Young–Dupré equation.", "method": "r²SCAN+rVV10 with PAW at 450 eV, in the DFT code. The learned potential PET-MAD searched for the face's reconstruction and the film's placing, and DFT relaxed the lowest that it found, with the ceramic's lower half held and the film's outer layers rigid. There is no dipole correction. Each material's crystal and surface energy, and an insulator's band edges, were calculated once beforehand, and aren't among this design's timed runs.", "check_against_measurements": {"summary": "The work of adhesion was compared with published wetting, mostly read at second hand (Harding 1970, Ogino 1973, Li 1992, Gladkikh 2015, and others). Nearly all is of liquid drops, whose works were divided by 0.78, the median ratio of the liquids' measured tensions to the calculated surface energies. On 46 pairs, changes were 0.73 J/m² off, against 0.84 for predicting none, but changes of substrate alone were no better than predicting none, and Fe, Co and Ni on silica came out about 1 J/m² too low. So the least change is supported only for a change of metal. A single contact angle, fitted to all pairs, does better, at 0.60. Pairs that reacted in the laboratory were left out, though some are allowed here, such as Ti on MgO. The angle was not scored, and the height and the barrier are unchecked. Three pairs that were found later, on Y₂O₃ and BaTiO₃, were missed by 0.4 to 0.6 J/m², and leave those figures nearly as they are. Only 16 of the listed crystals were compared, so the rest are unchecked, as are films of Sb, Bi and compounds.", "properties": {"work of adhesion": {"bar": "missed, with an error in a change of 0.73 J/m² where at most 0.45 was allowed, and 73% of signs right where 80% were needed", "least_change_taken_as_resolved": "0.8 J/m²"}}, "failed": {"a work of adhesion's change between two substrates": "an error in a change of 0.68 J/m², against a bar of 0.45 and 0.60 for predicting no change"}}, "warnings": ["The film is perfectly ordered, and none of its elements is let gather at a face. Its contact angle is only formal."], "caution": "Some of these results are doubtful; see the notes after them.", "work_of_adhesion_J_per_m2": 1.52, "work_to_part_J_per_m2": 1.52, "work_to_part_before_sides_relax_J_per_m2": 2.37, "work_to_part_by_PET_MAD_J_per_m2": 1.11, "given_back_as_sides_relax_J_per_m2": {"film": 0.27, "ceramic": 0.57}, "contact_angle_degrees": 96, "metal_surface_energy_J_per_m2": 1.71, "ceramic_surface_energy_mean_of_both_faces_J_per_m2": 1.57, "first_layer_above_highest_ceramic_atom_angstrom": 2.31, "first_layer_to_nearest_ceramic_atom": {"Pt–O": {"least_angstrom": 2.85, "mean_angstrom": 3.19, "film_atoms": 6, "film_atoms_near_the_least": 2, "near_means_within_angstrom": 0.35}, "Pt–Ga": {"least_angstrom": 2.48, "mean_angstrom": 3.18, "film_atoms": 6, "film_atoms_near_the_least": 2, "near_means_within_angstrom": 0.35}, "Pt–Li": {"least_angstrom": 2.99, "mean_angstrom": 3.43, "film_atoms": 6, "film_atoms_near_the_least": 4, "near_means_within_angstrom": 0.35}, "Sn–O": {"least_angstrom": 2.04, "mean_angstrom": 2.05, "film_atoms": 2, "film_atoms_near_the_least": 2, "near_means_within_angstrom": 0.35}, "Sn–Ga": {"least_angstrom": 3.02, "mean_angstrom": 3.02, "film_atoms": 2, "film_atoms_near_the_least": 2, "near_means_within_angstrom": 0.35}, "Sn–Li": {"least_angstrom": 3.03, "mean_angstrom": 3.04, "film_atoms": 2, "film_atoms_near_the_least": 2, "near_means_within_angstrom": 0.35}}, "in_the_top_angstrom_of_a_cell_of_the_bare_face": "2 O, 1 Li and 1 Ga", "area_angstrom2": 53.6, "film_principal_strains": [0.0154, -0.0524], "angle_as_laid_between_film_shortest_in_plane_bond_and_face_shortest_repeat_degrees": 28.3, "k_mesh": [5, 3, 1], "electron_barrier_with_HSE06_edges_eV": 2.32, "ceramic_HSE06_gap_on_its_mesh_eV": 5.12, "barrier_range_over_the_middle_atoms_eV": 0.27, "barrier_definition": "The bulk's HSE06 conduction edge, lined up on the electrostatic potential at the slab's middle atoms, less the slab's r²SCAN+rVV10 Fermi level. The range is the span of those atoms' line-ups. That span is between single sites of a thin, relaxed slab, and isn't the mean's error. In 173 test designs the innermost atoms alone moved the mean by at most about 0.25 eV.", "bulk_HSE06_and_r2SCAN_edges_seconds_on_16_CPUs": 58, "crystals": ["LiGaO₂ is indexed in Pna21, with a = 5.373 Å, b = 6.331 Å, c = 4.986 Å, as DFT relaxed it. It started from the Crystallography Open Database's entry 1526802, which PET-MAD relaxed first.", "Pt₃Sn is indexed in Pm-3m, with a = 4.010 Å, as DFT relaxed it. It started from the Crystallography Open Database's entry 1523555, which PET-MAD relaxed first."], "structure_relaxed_by_PET_MAD": {"cell_angstrom": [[0.0, 5.373, 0.0], [-9.973, 0.0, 0.0], [0.0, 0.0, 31.757]], "elements": ["O", "O", "Ga", "Ga", "Li", "Li", "O", "O", "O", "O", "Li", "Li", "Ga", "Ga", "O", "O", "O", "O", "Ga", "Ga", "Li", "Li", "O", "O", "O", "O", "Li", "Li", "Ga", "Ga", "O", "O", "O", "O", "Ga", "Ga", "Li", "Li", "O", "O", "O", "O", "Li", "Li", "Ga", "Ga", "O", "O", "O", "O", "Ga", "Ga", "Li", "Li", "O", "O", "O", "O", "Li", "Li", "Ga", "Ga", "O", "O", "Pt", "Pt", "Pt", "Pt", "Pt", "Pt", "Sn", "Sn", "Pt", "Pt", "Pt", "Pt", "Pt", "Pt", "Sn", "Sn", "Pt", "Pt", "Pt", "Pt", "Pt", "Pt", "Sn", "Sn", "Pt", "Pt", "Pt", "Pt", "Pt", "Pt", "Sn", "Sn"], "positions_angstrom": [[-4.338, 4.988, 5.5], [-9.324, 4.988, 5.5], [-5.042, 3.453, 5.855], [-0.056, 3.453, 5.855], [-2.515, 4.929, 5.558], [-7.501, 4.929, 5.558], [-1.803, 3.11, 5.654], [-6.789, 3.11, 5.654], [-4.309, 2.325, 7.083], [-9.296, 2.325, 7.083], [-4.926, 0.525, 7.061], [-9.912, 0.525, 7.061], [-2.461, 2.236, 7.132], [-7.447, 2.236, 7.132], [-1.905, 0.49, 7.204], [-6.891, 0.49, 7.204], [-1.908, 3.174, 8.642], [-6.894, 3.174, 8.642], [-2.466, 4.931, 8.702], [-7.452, 4.931, 8.702], [-4.935, 3.132, 8.771], [-9.921, 3.132, 8.771], [-4.318, 5.002, 8.779], [-9.304, 5.002, 8.779], [-1.822, 0.38, 10.229], [-6.808, 0.38, 10.229], [-2.443, 2.248, 10.294], [-7.429, 2.248, 10.294], [-4.957, 0.447, 10.305], [-9.943, 0.447, 10.305], [-4.407, 2.203, 10.372], [-9.393, 2.203, 10.372], [-4.415, 4.892, 11.82], [-9.4, 4.891, 11.816], [-4.949, 3.128, 11.89], [-9.937, 3.129, 11.886], [-2.444, 4.927, 11.887], [-7.428, 4.928, 11.885], [-1.816, 3.058, 11.96], [-6.8, 3.06, 11.953], [-4.309, 2.308, 13.42], [-9.292, 2.308, 13.41], [-4.93, 0.428, 13.514], [-9.918, 0.43, 13.5], [-2.456, 2.231, 13.479], [-7.439, 2.234, 13.472], [-1.929, 0.468, 13.542], [-6.91, 0.472, 13.538], [-1.899, 3.169, 14.98], [-6.867, 3.175, 14.964], [-2.448, 4.925, 15.072], [-7.422, 4.927, 15.068], [-4.918, 3.109, 15.128], [-9.915, 3.122, 15.094], [-4.293, 4.964, 15.243], [-9.274, 4.962, 15.215], [-1.77, 0.452, 16.512], [-6.752, 0.444, 16.516], [-2.428, 2.21, 16.547], [-7.376, 2.208, 16.508], [-4.928, 0.376, 16.799], [0.058, 0.398, 16.747], [-4.369, 2.19, 16.778], [-9.309, 2.196, 16.688], [-7.045, 9.269, 19.267], [-11.962, 6.596, 19.322], [-9.495, 5.327, 19.136], [-14.433, 5.266, 19.195], [-7.0, 6.56, 19.306], [-11.929, 9.303, 19.277], [-9.448, 2.676, 18.663], [-14.463, 8.01, 18.781], [-8.679, 6.595, 21.588], [-13.632, 9.264, 21.59], [-11.129, 5.243, 21.661], [-6.144, 7.934, 21.602], [-8.672, 9.277, 21.588], [-13.648, 6.596, 21.586], [-11.146, 7.936, 21.55], [-6.139, 5.241, 21.558], [-10.218, 9.264, 23.942], [-15.204, 6.578, 23.942], [-7.725, 5.235, 23.942], [-12.711, 7.921, 23.942], [-10.218, 6.578, 23.942], [-15.204, 9.264, 23.942], [-7.725, 7.921, 23.942], [-12.711, 5.235, 23.942], [-6.894, 9.264, 26.257], [-11.88, 6.578, 26.257], [-9.387, 7.921, 26.257], [-14.373, 5.234, 26.257], [-6.894, 6.578, 26.257], [-11.88, 9.264, 26.257], [-9.387, 5.235, 26.257], [-14.373, 7.921, 26.257]]}, "structure_relaxed_by_DFT": {"cell_angstrom": [[0.0, 5.373, 0.0], [-9.973, 0.0, 0.0], [0.0, 0.0, 31.757]], "elements": ["O", "O", "Ga", "Ga", "Li", "Li", "O", "O", "O", "O", "Li", "Li", "Ga", "Ga", "O", "O", "O", "O", "Ga", "Ga", "Li", "Li", "O", "O", "O", "O", "Li", "Li", "Ga", "Ga", "O", "O", "O", "O", "Ga", "Ga", "Li", "Li", "O", "O", "O", "O", "Li", "Li", "Ga", "Ga", "O", "O", "O", "O", "Ga", "Ga", "Li", "Li", "O", "O", "O", "O", "Li", "Li", "Ga", "Ga", "O", "O", "Pt", "Pt", "Pt", "Pt", "Pt", "Pt", "Sn", "Sn", "Pt", "Pt", "Pt", "Pt", "Pt", "Pt", "Sn", "Sn", "Pt", "Pt", "Pt", "Pt", "Pt", "Pt", "Sn", "Sn", "Pt", "Pt", "Pt", "Pt", "Pt", "Pt", "Sn", "Sn"], "positions_angstrom": [[-4.338, 4.988, 5.5], [-9.324, 4.988, 5.5], [-5.042, 3.453, 5.855], [-0.056, 3.453, 5.855], [-2.515, 4.929, 5.558], [-7.501, 4.929, 5.558], [-1.803, 3.11, 5.654], [-6.789, 3.11, 5.654], [-4.309, 2.325, 7.083], [-9.296, 2.325, 7.083], [-4.926, 0.525, 7.061], [-9.912, 0.525, 7.061], [-2.461, 2.236, 7.132], [-7.447, 2.236, 7.132], [-1.905, 0.49, 7.204], [-6.891, 0.49, 7.204], [-1.908, 3.174, 8.642], [-6.894, 3.174, 8.642], [-2.466, 4.931, 8.702], [-7.452, 4.931, 8.702], [-4.935, 3.132, 8.771], [-9.921, 3.132, 8.771], [-4.318, 5.002, 8.779], [-9.304, 5.002, 8.779], [-1.822, 0.38, 10.229], [-6.808, 0.38, 10.229], [-2.443, 2.248, 10.294], [-7.429, 2.248, 10.294], [-4.957, 0.447, 10.305], [-9.943, 0.447, 10.305], [-4.407, 2.203, 10.372], [-9.393, 2.203, 10.372], [-4.414, 4.894, 11.819], [-9.402, 4.893, 11.818], [-4.957, 3.133, 11.882], [-9.946, 3.134, 11.879], [-2.448, 4.937, 11.884], [-7.433, 4.936, 11.88], [-1.824, 3.066, 11.952], [-6.808, 3.068, 11.943], [-4.32, 2.316, 13.413], [-9.306, 2.316, 13.409], [-4.943, 0.436, 13.506], [-9.933, 0.438, 13.496], [-2.468, 2.245, 13.471], [-7.453, 2.246, 13.46], [-1.938, 0.482, 13.539], [-6.92, 0.486, 13.528], [-1.912, 3.188, 14.971], [-6.883, 3.194, 14.949], [-2.468, 4.943, 15.065], [-7.445, 4.943, 15.051], [-4.937, 3.118, 15.11], [-9.932, 3.133, 15.085], [-4.312, 4.974, 15.227], [-9.292, 4.976, 15.203], [-1.781, 0.475, 16.501], [-6.783, 0.463, 16.503], [-2.451, 2.234, 16.519], [-7.392, 2.234, 16.48], [-4.961, 0.374, 16.779], [0.044, 0.418, 16.728], [-4.392, 2.188, 16.747], [-9.325, 2.216, 16.688], [-7.064, 9.274, 19.219], [-12.025, 6.488, 19.274], [-9.488, 5.344, 19.124], [-14.45, 5.21, 19.157], [-6.983, 6.56, 19.252], [-11.888, 9.208, 19.242], [-9.463, 2.675, 18.675], [-14.434, 7.975, 18.759], [-8.718, 6.636, 21.532], [-13.638, 9.247, 21.546], [-11.121, 5.212, 21.611], [-6.154, 7.925, 21.563], [-8.652, 9.316, 21.561], [-13.654, 6.573, 21.546], [-11.173, 7.902, 21.515], [-6.145, 5.238, 21.522], [-10.194, 9.269, 23.902], [-15.18, 6.583, 23.902], [-7.701, 5.239, 23.903], [-12.687, 7.926, 23.903], [-10.194, 6.583, 23.903], [-15.18, 9.269, 23.903], [-7.701, 7.926, 23.903], [-12.687, 5.239, 23.903], [-6.87, 9.269, 26.217], [-11.856, 6.583, 26.217], [-9.363, 7.926, 26.218], [-14.349, 5.239, 26.218], [-6.87, 6.583, 26.218], [-11.856, 9.269, 26.218], [-9.363, 5.239, 26.218], [-14.349, 7.926, 26.218]]}, "notes_on_the_results": {"warnings": ["The first layer's atoms have moved sideways against one another by 1.1 Å in rms, so that layer has turned or rearranged under the rest of the film, and the results are for that structure. In PET-MAD this placing takes 1.11 J/m² to part, against a median of 0.97 for all 16.", "Relaxed from where they part, the two sides would give 1.73 J/m². The work to part is less, since a side lies lower when it's relaxed as it was first made."]}, "run_times": ["search of a film's placings with PET-MAD (96 atoms): 113 s on 16 vCPUs (AMD EPYC).", "r²SCAN+rVV10 relaxation of a slab, 5 runs (32 to 96 atoms): 27 to 290 s each on 16 vCPUs (AMD EPYC).", "r²SCAN+rVV10 levels of a slab (96 atoms): 82 s on 16 vCPUs (AMD EPYC)."]}